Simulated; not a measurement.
{"formula": "K2SnBr6", "space_group": "P4/mnc", "property": "band gap under pressure", "method": {"name": "r²SCAN+rVV10, from cells of slightly less and more volume with the shape and atoms relaxed, at 0 K", "program": "dft", "known_error": "In our tests of r²SCAN on nine mostly stiff crystals without moments, the gap's dE/d ln V was on average 1.0 eV from the measured one and its dE/dP 7 meV per GPa, though a soft crystal's error per GPa can be many times that."}, "notes": ["The slopes leave out spin–orbit coupling, which can change them.", "The remaining notes are on the crystal's structure and ground state.", "The gap of a halide in r²SCAN+rVV10 is typically 25 to 35% too narrow, by our tests."], "caution": "Some of these results are doubtful; see the notes after them.", "values": {"gap_slope_with_pressure_meV_per_GPa": -18.4, "gap_slope_with_log_volume_eV": 0.32, "least_direct_gap_slope_with_log_volume_eV": 0.32, "hydrostatic_bulk_modulus_GPa": 17.1}, "measured": ["Measured on K2SnBr6 (phase not stated): bulk modulus 12.5 GPa."], "structure": {"cell": {"a": 7.227, "c": 10.944}, "sites": [["K", "4d", 0, 0.5, 0.25], ["Sn", "2a", 0, 0, 0], ["Br", "4e", 0, 0, 0.2406], ["Br", "8h", 0.1988, 0.3016, 0]], "relaxed_in": "r²SCAN+rVV10", "starting_structure": "a calculated one from the Open Quantum Materials Database"}, "ground_state": {"method": "r²SCAN+rVV10", "program": "dft", "energy_above_hull_meV_per_atom": 0, "band_gap_eV": 1.96, "band_gap_with_spin_orbit_eV": 1.86, "magnetic_order": "none"}, "notes_on_the_results": {"notes": ["With 2% less and more volume (steps of 0.02 in ln V), and the shape and atoms relaxed, the pressure changes by +0.36 and −0.32 GPa, which is a bulk modulus of 17.1 GPa. Each 1% of volume changes a by 0.39% and c by 0.23%.", "The r²SCAN+rVV10 gap changes by −5 meV when squeezed and by +8 meV when stretched, so dE/d ln V is 0.32 eV and dE/dP is −18.4 meV per GPa.", "The gap stays direct, so the least direct gap has nearly the same slope.", "A small strain leads to a lower energy, so the structure may be unstable, and these results are for it with its symmetry kept.", "A slope of under 1 eV in the volume is within the method's error, so even its sign is unsure."]}, "run_times": {"this_property": ["r²SCAN+rVV10 relaxation in a fixed cell, 5 runs (18 atoms, 64 k-points): from 10 s (1 step) to 19 s (4 steps) on 16 vCPUs (AMD EPYC), summing to 69 s.", "r²SCAN+rVV10 single point with band energies, 3 runs (18 atoms, 36 k-points, bands at 21 k-points): 10 to 12 s each on 16 vCPUs (AMD EPYC), summing to 32 s.", "Together these used 27 vCPU-minutes."]}}